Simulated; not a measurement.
{"formula": "MnSO4", "space_group": "Cmcm", "property": "an error bar on a formation energy", "method": {"name": "BEEF-vdW's ensemble, starting from the crystal as relaxed in r²SCAN+U (U = 1.7 eV on Mn)", "program": "VASP 6.6.1", "settings": {"compare": "elements"}, "run_in": "BEEF-vdW", "as_run": ["Energies in BEEF-vdW, by VASP. Each spread is one standard deviation over its ensemble of functionals, with the structures and densities held.", "The crystal was relaxed again in BEEF-vdW, from its ground state's magnetic order, and its volume grew by 4.8%."], "by_quantity": ["formation energy: BEEF-vdW, with its ensemble's spread"], "in_general": "The crystal, its elements and competing phases are relaxed in BEEF-vdW, which has an ensemble of variants (Wellendorff et al., 2012). All variants are GGAs with the same dispersion, so their spread misses shared errors. Of our 124 nonmagnetic compounds, 65% had a measured enthalpy within one spread. BEEF-vdW's formation enthalpies averaged 0.18 eV per atom too shallow for insulators, 0.12 for carbides, nitrides and borides, and about right for intermetallics. VASP gives the energies, their parts, forces and stresses, and ASE makes the ensemble's members from the parts. Our own scripts step the structures to their minima, take differences between phases, and work out the members' spread and shares."}, "notes": ["Energies in BEEF-vdW, by VASP. Each spread is one standard deviation over its ensemble of functionals, with the structures and densities held.", "It wasn't set against any competing phase.", "BEEF-vdW is run without the Hubbard U that the ground state had on Mn, so a partly filled shell's gap may shrink or close.", "All the ensemble's functionals are GGAs, so its spread leaves out what a U or exact exchange would do to d or f electrons with moments. Our 124 test compounds had no moments."], "structure": {"cell": {"a": 5.285, "b": 8.078, "c": 6.826}, "sites": [["Mn", "4a", 0, 0, 0], ["S", "4c", 0, 0.3536, 0.25], ["O", "8f", 0, 0.2544, 0.0709], ["O", "8g", 0.2302, 0.4622, 0.25]], "relaxed_in": "r²SCAN+U (U = 1.7 eV on Mn)", "starting_structure": "a measured one from the Crystallography Open Database"}, "values": {"formation_energy_in_BEEF-vdW_in_eV_per_atom": -1.471, "spread_of_the_formation_energy_over_BEEF-vdW's_ensemble_in_eV_per_atom": 0.194}, "notes_on_the_results": {"notes": ["The crystal was relaxed again in BEEF-vdW, from its ground state's magnetic order, and its volume grew by 4.8%.", "Formation energy: −1.471 eV per atom, with a spread of 0.194, from α-Mn (space group I-43m, taken as ferrimagnetic, unlike the real metal), orthorhombic S₈ (space group Fddd) and O₂ molecules."], "on_the_method": {"uncertainty_of_the_calculation": {"formation energy": "0.19 eV per atom"}}}, "run_times": {"this_calculation": ["VASP, BEEF-vdW single point, 2 runs (12 atoms, spin-polarised): 61 s (45 k-points, light settings) and 5.3 min (144 k-points) on 16 vCPUs (AMD EPYC).", "The learned potential PET-OMat, finite-difference Hessian to precondition DFT's relaxation (12 atoms): 11 s on 4 vCPUs (AMD EPYC).", "VASP, BEEF-vdW relaxation (12 atoms, 45 k-points, spin-polarised, 4 steps): 4.5 min on 16 vCPUs (AMD EPYC).", "VASP, BEEF-vdW single point with its error ensemble, 2 runs (spin-polarised): 3.5 min (12 atoms, 144 k-points) and 4.4 min (2 atoms, 1 k-point) on 16 vCPUs (AMD EPYC).", "VASP, BEEF-vdW single point with its error ensemble, 2 runs: 2.8 min (32 atoms, 32 k-points) and 30 min (29 atoms, 6×6×6 k-mesh, spin-polarised) on 32 vCPUs (AMD EPYC).", "Together these used 22 vCPU-hours."]}}